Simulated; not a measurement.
{"fragment": "CCHCHC", "formula": "C4H2", "covered_by": "N*, 4 in the cell, or 4.0 a nm²", "face": "Rh(111)", "about": "Part of a network of reactions for the thermal atomic layer deposition of Rh on itself. The slab was cut from the crystal at rev-vdW-DF2's lattice (a = 3.811 Å), and is 6.6 Å thick, with its lowest 50% of atoms held. In rev-vdW-DF2's tests of this slab with Cl, CO and an adatom, a finer k-mesh than the energies' moved an energy of adsorption by up to 0.01 eV (0.6%), a wider cell (where the site was the same) by 0.04 eV (2.1%), and more held layers by 0.06 eV (3.0%), where the percentages are of those energies' mean size. The clean slab has no moment in rev-vdW-DF2, but r²SCAN+rVV10 has a magnetic state that is 3 meV an atom lower, which isn't used.", "method": "Plane-wave PAW DFT in our DFT code. rev-vdW-DF2 made the structures and vibrations, from starts that learned potentials proposed, and r²SCAN+rVV10, optB88-vdW and RPBE are single points on those structures. optB88-vdW is close kin to rev-vdW-DF2, so their agreement shows little. RPBE has no dispersion, so it binds large fragments too weakly, to the slab and to each other. A star marks what is adsorbed. Energies are electronic, with no zero-point energy unless they say so. PET-MAD ran with D3 dispersion. The slab is Rh64, with its lowest 32 atoms held, in a cell of 1.01 nm² by 22.5 Å, with a dipole correction. Its k-mesh is 2×2 shifted for structures and 3×3 shifted for energies, which are extrapolated from a Gaussian smearing of 0.2 eV. Each energy had a search for lower electronic states. rev-vdW-DF2's also tested for a magnet, and the other methods have spin only where it found one. In a bond or a structure the slab's atoms are marked (s) and the layer's (l), and z is from the slab's highest atom under the layer alone. Atoms count as bonded within 1.22 times the sum of their covalent radii plus 0.1 Å, and hollows of different stacking aren't told apart. Wavenumbers are with the slab held still, so by the reduced mass the stretch of a bond to one of its atoms is too low, by up to about half where that atom is much the lighter. The layer is held still too, so the stretch of a heavy atom's bond to one of its light atoms can be several times too low. The layer's copies are spectators, and whatever the equation names is added to them. Every structure has that same count, which stay whole on the slab but are arranged anew, and its energy is taken against the layer alone, as its own search arranged it, which needn't be the lowest way. What is added can squeeze the spectators into the rest of a small cell, which can cost more than on a wide face at this coverage. Only a metal atom that is added, bare or in a complex, may bond to spectators, and not if one of its ligands is their like. Any other bond to one counts as another species, and so as another step. Whether such a layer would form, or last at a process's temperature, isn't tested here.", "the_layer_alone_in_rev-vdW-DF2": {"copies_by_their_bonds": {"N to 3 Rh": 4}}, "known_errors": ["Against 9 binding energies of H, O and small molecules on Ru, Rh and Ir, derived from measurements, the mean absolute error was 0.33 eV (29% of the mean size) in rev-vdW-DF2, 0.49 (43%) in r²SCAN+rVV10, 0.33 (29%) in optB88-vdW and 0.29 (25%) in RPBE. In rev-vdW-DF2, all of them were too strong. RPBE's error is mostly that of NH₃ and two alkanes, which it binds too weakly or not at all. In rev-vdW-DF2, 7 differences between them of over 0.2 eV (0.61 on average) were 25% off, and 100% had the right sign. So rev-vdW-DF2 missed our pass mark (0.2 eV and 25%, with differences under 50% off and 85% right in sign). Trends between faces are barely tested. No measured case had a halogen, a precursor or a large ligand, or was on Mo or a compound.", "That check is of clean faces. Among spectators only two values were checked, water's binding among O on Ru and CO's barrier to burning among O on Rh (with 0.44 of a layer, against the measured 0.5), and the mean absolute error was 0.18 eV (20% of the mean size) in rev-vdW-DF2, 0.33 (37%) in r²SCAN+rVV10, 0.18 (21%) in optB88-vdW and 0.27 (30%) in RPBE. These are too few for a pass.", "A lower arrangement may exist. A fragment that is no step's reactant has seldom had such a start.", "Of 161 random states and tops on covered faces, a search twice as long from another seed found one lower by over 0.1 eV for 29 (18%), by 1.12 eV at most, and only a higher one for 25. It found one for 1 of the 2 that had none.", "In 14 random cases with no spin in the narrower cells, VASP's r²SCAN+rVV10 gave the saddles' heights over their two ends within 0.008 eV of this program's on average (1.0% of their mean size), and 0.04 eV at worst."], "search": "The learned potential PET-MAD relaxed 56 starts, and then 32 changes to the lowest. Some were set aside, as it broke up (3 starts). Another learned potential relaxed the lowest again. DFT relaxed 4 of the proposed structures.", "reaction": "4 CH4(g) → CCHCHC* + 7 H2(g)", "its_energy_eV": {"covered": {"rev-vdW-DF2": 4.61, "r²SCAN+rVV10": 5.1, "optB88-vdW": 4.69, "RPBE": 5.92, "range": "1.31 eV, 26% of their mean size (0.49 eV without RPBE)", "signs": "agree"}, "clean": {"rev-vdW-DF2": 3.97, "r²SCAN+rVV10": 4.33, "optB88-vdW": 4.14, "RPBE": 5.41}}, "rise_from_the_clean_face_eV": {"rev-vdW-DF2": 0.64, "r²SCAN+rVV10": 0.77, "optB88-vdW": 0.56, "RPBE": 0.51, "range": "0.26 eV, 42% of their mean size (0.21 eV without RPBE)", "signs": "agree"}, "in_rev-vdW-DF2": {"bonded": "C to 3 Rh (×2)", "bonded_on_the_clean_face": "C to 3 Rh (×2); C to 1 Rh (×2)", "bonds_to_the_slab_Å": {"C1–Rh(s)": [1.98, 2.01, 2.02], "C6–Rh(s)": [1.97, 1.99, 2.06]}, "own_bonds_Å": {"C1–C2": 1.44, "C2–H3": 1.09, "C2–C4": 1.39, "C4–H5": 1.09, "C4–C6": 1.43}, "bader_charge_e": -0.45, "bader_charges_e": {"C1": -0.32, "C2": 0.01, "H3": 0.08, "C4": 0.02, "H5": 0.08, "C6": -0.32}, "work_function_eV": {"the_layer_alone": 5.8, "with_it": 5.16}, "wavenumbers_cm-1": "138 249 285 365 424 449 491 552 708 747 880 1065 1113 1124 1336 1358 3063 3078", "to_the_nearest_spectators_Å": ["C6–N(l) 3.24", "C6–N(l) 4.00", "C1–N(l) 4.15"], "structure_Å": "C1 0.00 0.00 1.29; C2 -0.59 -0.13 2.59; H3 0.01 -0.32 3.48; C4 -1.98 -0.07 2.61; H5 -2.57 -0.22 3.51; C6 -2.58 0.11 1.32; Rh(s) -1.29 0.73 -0.07; Rh(s) 0.10 -1.56 0.01; Rh(s) 1.33 0.80 0.05; Rh(s) -3.94 0.81 0.07; Rh(s) -2.69 -1.53 0.07; N(l) -2.76 -3.12 1.13; N(l) -1.31 3.89 1.05; N(l) 4.06 -0.80 1.05"}, "run_times": ["a search for a fragment's layers with the learned potential PET-MAD (84 atoms): 974 s on 16 vCPUs (AMD EPYC).", "anneals by molecular dynamics, and relaxations with a learned potential, and not DFT (68 atoms): 95 s on one shared H100.", "relaxations with a learned potential, and not DFT, 2 runs (68 to 74 atoms): 1 s each on one shared H100.", "rev-vdW-DF2 relaxation of a slab in our DFT code, 8 runs (68 to 74 atoms): 28 to 143 s each on 16 vCPUs (AMD EPYC, Intel Xeon).", "rev-vdW-DF2 single point on a slab in our DFT code, with a search for lower electronic states, 4 runs (68 to 74 atoms): 59 to 473 s each on 16 vCPUs (AMD EPYC, Intel Xeon).", "a search for a fragment's poses with the learned potential PET-MAD (70 atoms): 242 s on 16 vCPUs (AMD EPYC).", "a search for a fragment's poses among spectators with the learned potential PET-MAD (74 atoms): 244 s on 16 vCPUs (Intel Xeon).", "r²SCAN+rVV10 single point on a slab in our DFT code, with a search for lower electronic states, 2 runs (68 to 74 atoms): 112 to 284 s each on 16 vCPUs (AMD EPYC, Intel Xeon).", "optB88-vdW single point on a slab in our DFT code, with a search for lower electronic states, 2 runs (68 to 74 atoms): 33 to 111 s each on 16 vCPUs (AMD EPYC, Intel Xeon).", "RPBE single point on a slab in our DFT code, with a search for lower electronic states, 2 runs (68 to 74 atoms): 34 to 122 s each on 16 vCPUs (AMD EPYC, Intel Xeon).", "rev-vdW-DF2 force constants of an adsorbate by finite differences in our DFT code (74 atoms): 577 s on 16 vCPUs (AMD EPYC)."]}